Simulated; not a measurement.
{"series": "Competing phases: rutile TiO₂ with n times 2 Nd for Ti and 1 O vacancy, in the lowest arrangement found, stress-free", "what_changes": "the share", "about": "These values are gathered from the members' own records, and the series may have further members that aren't given here. A pair of members is compared in the methods that have both. The methods disagree on it if two put it in opposite orders, each by more than any stated margin, and it's otherwise too close to tell if one is within that margin. Signs are counted likewise. A percentage is null where the mean size is within the margin. Agreement between methods doesn't show that they're right.", "quantities": [{"quantity": "the anatase phase's energy over the rutile one's, in meV per formula unit", "methods_and_checks": [{"for": ["n = 0"], "about": "DFT in VASP at 0 K, in small ordered cells, from structures that the learned potential PET-MAD proposed. Each functional has its own relaxations, but for HSE06, which is on the r²SCAN+rVV10 structures. Of the checks against measurements that bear on such cells, r²SCAN+rVV10 passed none and missed 1, as the members' records say. Every method here puts undoped anatase, brookite and α-PbO₂-type TiO₂ below rutile, though all three are measured to lie above it."}, {"for": ["n = 1 in 16 formula units, Ti₁₄Nd₂O₃₁", "n = 1 in 12 formula units, Ti₁₀Nd₂O₂₃", "n = 1 in 8 formula units, Ti₆Nd₂O₁₅"], "about": "DFT in VASP at 0 K, in small ordered cells, from structures that the learned potential PET-MAD proposed. Each functional has its own relaxations, but for HSE06, which is on the r²SCAN+rVV10 structures. Of the checks against measurements that bear on such cells, r²SCAN+rVV10 passed none and missed 1, as the members' records say. A doped cell is one arrangement in one shape of cell, either of which can decide the sign of a change. Every method here puts undoped anatase, brookite and α-PbO₂-type TiO₂ below rutile, though all three are measured to lie above it."}], "members": [{"member": "n = 0", "r²SCAN+rVV10": -4.3, "PBEsol": -62.8, "LDA": -34.6, "HSE06": -91.3}, {"member": "n = 1 in 16 formula units, Ti₁₄Nd₂O₃₁", "note": "As the cell repeats, its added Nd atoms form endless rows of sites under 4.7 Å apart. The rutile cell is partly rebuilt, since its framework has 4 bonds that the ideal phase lacks. From some starts the learned potential relaxed the anatase cell into another structure, which it put about 16 meV per formula unit lower, so that cell is probably only metastable. The anatase cell is partly rebuilt, since its framework has 5 bonds that the ideal phase lacks. ", "r²SCAN+rVV10": -25.3, "PBEsol": -59.1, "LDA": -50.2}, {"member": "n = 1 in 12 formula units, Ti₁₀Nd₂O₂₃", "note": "The rutile cell is partly rebuilt, since its framework has 6 bonds that the ideal phase lacks. The anatase cell ends in another form in PBEsol than in the LDA, so their values are for different structures, in which some distances differ by about 0.6 Å or more, even at one volume. The anatase cell is partly rebuilt, since in r²SCAN+rVV10 its framework has 3 bonds that the ideal phase lacks. The anatase cell is partly rebuilt, since in PBEsol and the LDA its framework has 4 bonds that the ideal phase lacks. ", "r²SCAN+rVV10": -42.1, "PBEsol": -80.8, "LDA": -48.1, "HSE06": -115.6}, {"member": "n = 1 in 8 formula units, Ti₆Nd₂O₁₅", "note": "As the cell repeats, its added Nd atoms form endless rows of sites under 4.7 Å apart, with the arrangement that is lowest in r²SCAN+rVV10 and the LDA. The rutile cell ends in another form in PBEsol than in r²SCAN+rVV10 and the LDA, so their values are for different structures, in which some distances differ by about 0.8 Å or more, even at one volume. The rutile cell is partly rebuilt, since in r²SCAN+rVV10 and the LDA its framework has 5 bonds that the ideal phase lacks. The rutile cell is partly rebuilt, since in PBEsol its framework has 2 bonds that the ideal phase lacks. The functionals end in different forms of the rutile cell, whose framework's bonds number 50 in r²SCAN+rVV10, 44 in PBEsol and 50 in the LDA. From some starts the learned potential relaxed the anatase cell into another structure, which it put about 164 meV per formula unit lower, so that cell is probably only metastable. The anatase cell is partly rebuilt, since its framework has 2 bonds that the ideal phase lacks. HSE06's energy for the rutile cell isn't for the form that r²SCAN+rVV10 kept, but for another of that functional's relaxed forms, which HSE06 puts 79 meV per formula unit lower. ", "r²SCAN+rVV10": -122.6, "PBEsol": -126.8, "LDA": -109.6, "HSE06": -160.8}]}, {"quantity": "the brookite phase's energy over the rutile one's, in meV per formula unit", "methods_and_checks": [{"for": ["n = 0"], "about": "DFT in VASP at 0 K, in small ordered cells, from structures that the learned potential PET-MAD proposed. Each functional has its own relaxations, but for HSE06, which is on the r²SCAN+rVV10 structures. Of the checks against measurements that bear on such cells, r²SCAN+rVV10 passed none and missed 1, as the members' records say. Every method here puts undoped anatase, brookite and α-PbO₂-type TiO₂ below rutile, though all three are measured to lie above it."}, {"for": ["n = 1 in 16 formula units, Ti₁₄Nd₂O₃₁", "n = 1 in 8 formula units, Ti₆Nd₂O₁₅"], "about": "DFT in VASP at 0 K, in small ordered cells, from structures that the learned potential PET-MAD proposed. Each functional has its own relaxations, but for HSE06, which is on the r²SCAN+rVV10 structures. Of the checks against measurements that bear on such cells, r²SCAN+rVV10 passed none and missed 1, as the members' records say. A doped cell is one arrangement in one shape of cell, either of which can decide the sign of a change. Every method here puts undoped anatase, brookite and α-PbO₂-type TiO₂ below rutile, though all three are measured to lie above it."}], "members": [{"member": "n = 0", "r²SCAN+rVV10": -15.7, "PBEsol": -41.3, "LDA": -31.4, "HSE06": -40.8}, {"member": "n = 1 in 16 formula units, Ti₁₄Nd₂O₃₁", "note": "As the cell repeats, its added Nd atoms form endless rows of sites under 4.7 Å apart. The rutile cell is partly rebuilt, since its framework has 4 bonds that the ideal phase lacks. The brookite cell is partly rebuilt, since its framework has 3 bonds that the ideal phase lacks. ", "r²SCAN+rVV10": -54.2, "PBEsol": -61.7, "LDA": -65.2, "HSE06": -60.4}, {"member": "n = 1 in 8 formula units, Ti₆Nd₂O₁₅", "note": "As the cell repeats, its added Nd atoms form endless rows of sites under 4.7 Å apart, with the arrangement that is lowest in r²SCAN+rVV10 and the LDA. The rutile cell ends in another form in PBEsol than in r²SCAN+rVV10 and the LDA, so their values are for different structures, in which some distances differ by about 0.8 Å or more, even at one volume. The rutile cell is partly rebuilt, since in r²SCAN+rVV10 and the LDA its framework has 5 bonds that the ideal phase lacks. The rutile cell is partly rebuilt, since in PBEsol its framework has 2 bonds that the ideal phase lacks. The functionals end in different forms of the rutile cell, whose framework's bonds number 50 in r²SCAN+rVV10, 44 in PBEsol and 50 in the LDA. The brookite cell ends in another form in PBEsol than in r²SCAN+rVV10 and the LDA, so their values are for different structures, in which some distances differ by about 1.6 Å or more, even at one volume. From some starts the learned potential relaxed the brookite cell into another structure, which it put about 70 meV per formula unit lower, so that cell is probably only metastable. The brookite cell is partly rebuilt, since in r²SCAN+rVV10 and the LDA its framework has 4 bonds that the ideal phase lacks. The brookite cell is partly rebuilt, since in PBEsol its framework has 2 bonds that the ideal phase lacks. The functionals end in different forms of the brookite cell, whose framework's bonds number 48 in r²SCAN+rVV10, 44 in PBEsol and 48 in the LDA. HSE06's energy for the rutile cell isn't for the form that r²SCAN+rVV10 kept, but for another of that functional's relaxed forms, which HSE06 puts 79 meV per formula unit lower. HSE06's energy for the brookite cell isn't for the form that r²SCAN+rVV10 kept, but for another of that functional's relaxed forms, which HSE06 puts 45 meV per formula unit lower. ", "r²SCAN+rVV10": -144.8, "PBEsol": -128.6, "LDA": -140.1, "HSE06": -166.8}], "agreement": {"margin": 1.5, "all methods": {"on_each_member's_sign": {"agree": 3, "disagree": 0}, "on_each_pair's_order": {"agree": 3, "disagree": 0}}, "PBEsol against r²SCAN+rVV10": {"on_each_member's_sign": {"agree": 3, "disagree": 0}, "on_each_pair's_order": {"agree": 3, "disagree": 0}, "mean_difference": -5.63, "mean_absolute_difference_as_percent_of_the_mean_size": 23.0, "mean_absolute_difference_in_changes_between_members_as_percent_of_their_mean_size": 32.4}, "LDA against r²SCAN+rVV10": {"on_each_member's_sign": {"agree": 3, "disagree": 0}, "on_each_pair's_order": {"agree": 3, "disagree": 0}, "mean_difference": -7.33, "mean_absolute_difference_as_percent_of_the_mean_size": 14.6, "mean_absolute_difference_in_changes_between_members_as_percent_of_their_mean_size": 15.8}, "HSE06 against r²SCAN+rVV10": {"on_each_member's_sign": {"agree": 3, "disagree": 0}, "on_each_pair's_order": {"agree": 3, "disagree": 0}, "mean_difference": -17.8, "mean_absolute_difference_as_percent_of_the_mean_size": 24.8, "mean_absolute_difference_in_changes_between_members_as_percent_of_their_mean_size": 14.6}}}, {"quantity": "the α-PbO₂-type phase's energy over the rutile one's, in meV per formula unit", "methods_and_checks": [{"for": ["n = 0"], "about": "DFT in VASP at 0 K, in small ordered cells, from structures that the learned potential PET-MAD proposed. Each functional has its own relaxations, but for HSE06, which is on the r²SCAN+rVV10 structures. Of the checks against measurements that bear on such cells, r²SCAN+rVV10 passed none and missed 1, as the members' records say. Every method here puts undoped anatase, brookite and α-PbO₂-type TiO₂ below rutile, though all three are measured to lie above it."}, {"for": ["n = 1 in 16 formula units, Ti₁₄Nd₂O₃₁", "n = 1 in 12 formula units, Ti₁₀Nd₂O₂₃", "n = 1 in 8 formula units, Ti₆Nd₂O₁₅"], "about": "DFT in VASP at 0 K, in small ordered cells, from structures that the learned potential PET-MAD proposed. Each functional has its own relaxations, but for HSE06, which is on the r²SCAN+rVV10 structures. Of the checks against measurements that bear on such cells, r²SCAN+rVV10 passed none and missed 1, as the members' records say. A doped cell is one arrangement in one shape of cell, either of which can decide the sign of a change. Every method here puts undoped anatase, brookite and α-PbO₂-type TiO₂ below rutile, though all three are measured to lie above it."}], "members": [{"member": "n = 0", "r²SCAN+rVV10": -26.6, "PBEsol": -22.4, "LDA": -28.5, "HSE06": -6.2}, {"member": "n = 1 in 16 formula units, Ti₁₄Nd₂O₃₁", "note": "As the cell repeats, its added Nd atoms form endless rows of sites under 4.7 Å apart. The rutile cell is partly rebuilt, since its framework has 4 bonds that the ideal phase lacks. The α-PbO₂-type cell is partly rebuilt, since its framework has 6 bonds that the ideal phase lacks. ", "r²SCAN+rVV10": -111.3, "PBEsol": -88.3, "LDA": -107.0, "HSE06": -78.2}, {"member": "n = 1 in 12 formula units, Ti₁₀Nd₂O₂₃", "note": "The rutile cell is partly rebuilt, since its framework has 6 bonds that the ideal phase lacks. The α-PbO₂-type cell ends in another form in PBEsol than in r²SCAN+rVV10 and the LDA, so their values are for different structures, in which some distances differ by about 1.4 Å or more, even at one volume. The α-PbO₂-type cell is partly rebuilt, since in r²SCAN+rVV10 and the LDA its framework has 7 bonds that the ideal phase lacks. The α-PbO₂-type cell is partly rebuilt, since in PBEsol its framework has 10 bonds that the ideal phase lacks. The α-PbO₂-type cell is at the edge of what counts as that phase, since in PBEsol its bonds or its shape have changed by more than the search itself allowed. HSE06's energy for the α-PbO₂-type cell isn't for the form that r²SCAN+rVV10 kept, but for another of that functional's relaxed forms, which HSE06 puts 38 meV per formula unit lower. ", "r²SCAN+rVV10": -105.0, "PBEsol": -100.4, "LDA": -104.4, "HSE06": -116.9}, {"member": "n = 1 in 8 formula units, Ti₆Nd₂O₁₅", "note": "As the cell repeats, its added Nd atoms form endless rows of sites under 4.7 Å apart, with the arrangement that is lowest in r²SCAN+rVV10 and the LDA. The rutile cell ends in another form in PBEsol than in r²SCAN+rVV10 and the LDA, so their values are for different structures, in which some distances differ by about 0.8 Å or more, even at one volume. The rutile cell is partly rebuilt, since in r²SCAN+rVV10 and the LDA its framework has 5 bonds that the ideal phase lacks. The rutile cell is partly rebuilt, since in PBEsol its framework has 2 bonds that the ideal phase lacks. The functionals end in different forms of the rutile cell, whose framework's bonds number 50 in r²SCAN+rVV10, 44 in PBEsol and 50 in the LDA. From some starts the learned potential relaxed the α-PbO₂-type cell into another structure, which it put about 70 meV per formula unit lower, so that cell is probably only metastable. The α-PbO₂-type cell is partly rebuilt, since its framework has 5 bonds that the ideal phase lacks. HSE06's energy for the rutile cell isn't for the form that r²SCAN+rVV10 kept, but for another of that functional's relaxed forms, which HSE06 puts 79 meV per formula unit lower. ", "r²SCAN+rVV10": -189.5, "PBEsol": -144.0, "LDA": -184.1, "HSE06": -120.6}], "agreement": {"margin": 1.5, "all methods": {"on_each_member's_sign": {"agree": 4, "disagree": 0}, "on_each_pair's_order": {"agree": 5, "disagree": 1}}, "PBEsol against r²SCAN+rVV10": {"on_each_member's_sign": {"agree": 4, "disagree": 0}, "on_each_pair's_order": {"agree": 5, "disagree": 1}, "mean_difference": 19.3, "mean_absolute_difference_as_percent_of_the_mean_size": 17.9, "mean_absolute_difference_in_changes_between_members_as_percent_of_their_mean_size": 28.7}, "LDA against r²SCAN+rVV10": {"on_each_member's_sign": {"agree": 4, "disagree": 0}, "on_each_pair's_order": {"agree": 6, "disagree": 0}, "mean_difference": 2.1, "mean_absolute_difference_as_percent_of_the_mean_size": 2.8, "mean_absolute_difference_in_changes_between_members_as_percent_of_their_mean_size": 5.2}, "HSE06 against r²SCAN+rVV10": {"on_each_member's_sign": {"agree": 4, "disagree": 0}, "on_each_pair's_order": {"agree": 5, "disagree": 1}, "mean_difference": 27.6, "mean_absolute_difference_as_percent_of_the_mean_size": 31.1, "mean_absolute_difference_in_changes_between_members_as_percent_of_their_mean_size": 51.5}}}]}